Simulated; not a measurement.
{"formula": "ErIrSi", "space_group": "Pnma", "property": "Bader charges", "method": {"name": "r²SCAN, with Bader's analysis of the density", "program": "our DFT code", "known_error": "In our tests on ten compounds of lanthanides with 4f in the core, our DFT code's charge on the lanthanide was 0.03 to 0.08 e higher than VASP's, and no other element's differed by more."}, "notes": ["A Bader charge is not an oxidation state: in a salt it's usually smaller, and in an alloy it also counts how the atoms share the space.", "Our own script averages the atoms' charges, and gives any maximum of the density on a bond between two like atoms of a non-metal or metalloid to those atoms.", "Electrons between the atoms, as in an electride, count as an atom's unless the density has a maximum there.", "The values leave out spin–orbit coupling.", "The remaining notes are on the crystal's structure and ground state.", "Er is calculated as trivalent, with its 4f electrons held in the core, so their moment and levels are left out. Its PAW file is pslibrary's, regenerated with an added f projector that was set by agreement with VASP.", "The ground state's values with spin–orbit coupling are our DFT code's without it, plus the changes that VASP finds in r²SCAN, since our DFT code can't add it with our PAW files that hold 4f electrons in the core."], "structure": {"cell": {"a": 6.773, "b": 4.192, "c": 7.372}, "sites": [["Er", "4c", 0.0017, 0.25, 0.188], ["Ir", "4c", 0.1569, 0.25, 0.566], ["Si", "4c", 0.2976, 0.25, 0.8891]], "relaxed_in": "r²SCAN", "starting_structure": "a measured one from the Crystallography Open Database"}, "values": {"mean_charges_e": {"Er": 1.62, "Ir": -1.76, "Si": 0.14}, "mean_basin_volumes_Å3": {"Er": 14.4, "Ir": 23.5, "Si": 14.4}}, "ground_state": {"method": "r²SCAN", "program": "our DFT code", "energy_above_hull_meV_per_atom": 0, "magnetic_order_without_4f_moments": "none"}, "run_times": {"this_property": ["Our DFT code, r²SCAN single point with Bader charges (12 atoms, 450 k-points): 23 s on 16 vCPUs (AMD EPYC)."]}}